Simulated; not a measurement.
{"formula": "Y2Fe7", "space_group": "R-3m", "property": "orbital make-up of the electronic states", "method": {"name": "r²SCAN, with Löwdin's projections of the states", "program": "our DFT code", "known_error": "In our tests on 61 crystals, our DFT code and VASP agreed within 0.05 eV on a centre and 1 point on a share nine times in ten, but another choice of orbitals often changes a share by 10 to 60% of itself, and typically moves a centre by 0.1 eV, or by 0.3 for an early metal's d and 0.7 for a metal's p."}, "notes": ["Our DFT code projects the states on free atoms' orbitals, made orthogonal by Löwdin's method, and our own script averages over energy, so counts and shares are approximate.", "A shell's centre is the mean energy of the middle 80% of its filled states, over all its element's atoms, and its marks are the means around their 10% and 90% points. Its count includes its share of the bonds, so a formally empty shell has one too.", "Energies are from the Fermi level, and states are counted down to −12 eV, or −17 for Y 4d. A shell may have gaps between its marks, so its centre is a mean and needn't be a level. Weight in a distant band can pull a mark far out, and the centre too.", "Densities of states are of both spins, and are converged to about 5%, except beside narrow peaks and in dips. Those at the Fermi level are averaged over about 0.1 eV, so beside a steep edge they take in its tail.", "The rest of the states lies in shells that aren't named, such as most elements' outer s, or in no orbital, as between the atoms. Most metals' empty p shells aren't projected on, so their neighbours' counts and shares take in part of that weight.", "The d shell of Y is wide enough to take in part of the neighbours' states, so its weight in the filled states and at the Fermi level can be too high.", "The remaining notes are on the crystal's structure and ground state.", "r²SCAN puts the magnetic metals Cr, Fe and Co too low in energy beside many of their compounds, so one that has been made can seem unstable, most of all where that element is among its competing phases.", "r²SCAN can give a metal moments that are too large, or that the real one lacks, and can choose the wrong order."], "values": {"filled_shells": {"Y 4d": {"electrons_per_atom": 2.3, "centre_eV": -1.97, "lower_mark_eV": -4.3, "upper_mark_eV": -0.4}, "Fe 3d": {"electrons_per_atom": 6.8, "centre_eV": -2.3, "lower_mark_eV": -4.0, "upper_mark_eV": -0.6}}, "states_at_the_fermi_level_per_eV_per_atom": 0.65, "mean_states_per_eV_per_atom_in_ranges_from_the_fermi_level": {"−1.5 to 0 eV": 1.35, "−0.3 to 0 eV": 0.99, "0 to 0.3 eV": 0.59, "0 to 1.5 eV": 0.67}, "shares_at_the_fermi_level_percent": {"Fe 3d": 64, "Y 4d": 13, "the rest": 23}, "states_at_the_fermi_level_per_eV_per_atom_of_its_element": {"Y 4d": 0.38, "Fe 3d": 0.54}}, "structure": {"cell": {"a": 5.177, "c": 36.036}, "sites": [["Y", "6c", 0, 0, 0.3503], ["Y", "6c", 0, 0, 0.448], ["Fe", "3a", 0, 0, 0], ["Fe", "6c", 0, 0, 0.1125], ["Fe", "6c", 0, 0, 0.2214], ["Fe", "9d", 0.5, 0, 0.5], ["Fe", "18h", 0.1655, 0.8345, 0.9418]], "relaxed_in": "r²SCAN", "starting_structure": "a calculated one from the Alexandria database"}, "ground_state": {"method": "r²SCAN", "program": "our DFT code", "energy_above_hull_meV_per_atom": 26, "magnetic_order": "ferrimagnetic"}, "notes_on_the_results": {"notes": ["Within 1.5 eV of the Fermi level the density of states, per eV and atom and averaged over about 0.1 eV, is highest (1.67) at −0.75 eV. Within 1.5 eV of the Fermi level it is lowest (0.50) at +0.50 eV."]}, "run_times": {"this_property": ["Our DFT code, r²SCAN single point with density of states (18 atoms, 8×8×8 k-mesh, 15×15×15 k-mesh for the density of states, spin-polarised): 6.7 min on 16 vCPUs (Intel Xeon)."]}}